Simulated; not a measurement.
{"material": "NbNiB", "space_group": "Cmcm (63)", "method": "Plane-wave PAW DFT in our DFT code, on a perfect, fully ordered crystal, which may really be disordered, or stable only at another pressure or temperature. The main method, r²SCAN, relaxed it at 0 K within its space group, and searched its primitive cell for a lower electronic or magnetic state. Its Fermi surface is in r²SCAN, PBEsol, LAK (the meta-GGA of Lebeda, Aschebrock and Kümmel), HSE06 and r²SCAN with spin–orbit coupling, all from that structure and any moments, with no further search. Spin–orbit coupling is left out unless it's named. The interpolated bands were cut into sheets at a row of energies, for a thermal mean at 295 K, and Chambers's formula was summed over the electrons' semiclassical orbits on them, without magnetic breakdown. Except in any section on phonons, the scattering isn't calculated. Every state is assumed to have either the same mean free path λ or the same relaxation time, whose size then cancels from the weak-field Hall coefficient.", "definitions": "The Hall tensor R is that of E = (R B) × J, and is negative for electrons. Its mean is a third of its trace. The Hall density is 1/|eR|, from that mean, and counts the carriers only for a single round pocket. ρλ is the resistivity times an equal path, and its mean is that of the mean conductivity. The Hall mobility is the size of the mean R over the mean resistivity, so in an anisotropic metal it mixes directions. It's left out where the anisotropy is extreme, or puts it above the mobility for every choice of axes. The ballistic conductance is per area of the named plane. x lies along a, y in the plane of a and b, and z at right angles to both.", "tests": "Our tests, as shares of a Hall tensor's largest component (or of 0.5e-10 m³/C, if that is more), for assumed scattering: in the main method, finer meshes and sheets moved about 4,000 metals' tensors at 0 K by a median 0.3%, about one in 100 by over 10%, and the worst by 56%. Our own sum over the triangles stands in for the orbits where the usual sheets failed, where ρλ differs over tenfold between directions, or where the tensors at 0 and 295 K lie very far apart. In PBEsol, VASP with BoltzTraP2 repeated 131 cells of up to 8 atoms within a median 2.5% for equal paths and 5% for equal times, though a tenth were over about 20% off, and the worst 73%. The finer settings moved the mean transverse magnetoresistance at 100 T nm by a median 0.3% of itself and up to 20%, where it's over 0.001%. HSE06's k-mesh is twice as coarse as the others', and neither it nor the phonons' meshes were tested.", "lab_check": "Our Hall coefficients missed their lab check, which was fixed beforehand for equal paths. In 15 nonmagnetic compounds at room temperature, two of them silicides and none an aluminide, the main method's differed from the measured ones by a median 59%, with one sign wrong, and 5 of 14 elements' signs were wrong too. For equal times the compounds' differed by 57%, with no sign wrong. With the phonons' own scattering they differed by 39%, with no sign wrong, in the 14 that gave a value. Most of the measurements are of films or were read off figures, and three doubtful ones were left out. Other studies of three of our worst misses, which we looked for only afterwards, differ from those used by up to tenfold and lie nearer to ours, so these figures may overstate our errors up to twofold.", "doubts": ["Some of these results are doubtful; see the notes after them."], "with_the_phonons'_scattering": {"method": "The linearised Boltzmann equation was solved at 295 K, at each functional's own 0 K lattice and without spin–orbit coupling, with harmonic phonons and their couplings from density-functional perturbation theory. It leaves out thermal expansion, anharmonicity, defects and all other scattering. The mean free path is ρλ over the resistivity, averaged over three axes.", "by_method": {"r²SCAN": {"Hall_coefficient_1e-10_m3_C": {"field along a": 2.2, "field along b": -0.678, "field along c": 1.16, "mean": 0.893}, "resistivity_uohm_cm": {"along a": 19.3, "along b": 65.6, "along c": 23.5, "mean": 27.4}, "mean_free_path_nm": 5.62, "Hall_mobility_cm2_V_s": 3.3, "cell_lengths_A": [3.276, 13.241, 3.066]}}, "the_resistivity's_lab_check": "This method missed its lab check. At room temperature the main method differed from the measured phonon-limited resistivities of 10 compounds by a factor of 1.6 on average (7 too low). Studies of one compound can differ by 70%. It differed from 16 less certain values, most of which include defects' resistance, by a factor of 1.9 on average (15 too low)."}, "Hall_coefficient_at_295_K_for_assumed_scattering_1e-10_m3_C": {"r²SCAN": {"equal_mean_free_paths": {"field along a": -1.19, "field along b": 3.35, "field along c": -2.0, "mean": 0.052}, "equal_relaxation_times": {"field along a": -0.381, "field along b": -1.27, "field along c": -1.37, "mean": -1.01}}, "PBEsol": {"equal_mean_free_paths": {"field along a": -0.847, "field along b": 3.16, "field along c": -2.03, "mean": 0.096}, "equal_relaxation_times": {"field along a": -0.433, "field along b": -1.26, "field along c": -1.43, "mean": -1.04}}, "LAK": {"equal_mean_free_paths": {"field along a": -0.836, "field along b": 3.58, "field along c": -1.85, "mean": 0.298}, "equal_relaxation_times": {"field along a": 0.429, "field along b": -1.25, "field along c": -0.986, "mean": -0.601}}, "HSE06": {"equal_mean_free_paths": {"field along a": -1.02, "field along b": 7.62, "field along c": 1.08, "mean": 2.56}, "equal_relaxation_times": {"field along a": -1.11, "field along b": 1.03, "field along c": 0.28, "mean": 0.069}}, "r²SCAN with spin–orbit coupling": {"equal_mean_free_paths": {"field along a": -1.17, "field along b": 3.41, "field along c": -2.02, "mean": 0.073}, "equal_relaxation_times": {"field along a": -0.259, "field along b": -1.06, "field along c": -1.3, "mean": -0.873}}}, "its_mean_for_equal_paths": {"sign": "All 5 methods with a value have it positive, though they share that assumption.", "range_across_methods_1e-10_m3_C": 2.51, "as_percent_of_their_mean_size": 410.0, "equal_times_give_the_opposite_sign_in": ["r²SCAN", "PBEsol", "LAK", "r²SCAN with spin–orbit coupling"]}, "from_that_mean": {"HSE06": {"sign": "as of holes", "Hall_density_1e22_per_cm3": 2.44, "Hall_density_per_atom": 0.27, "Hall_mobility_for_each_nm_of_path_cm2_V_s": 1.32}}, "by_band_in_r²SCAN_for_equal_paths": {"about": "The bands near the Fermi level, upwards in energy, but for those with next to no part. Two that a screw axis sticks together on a face of the zone count as one.", "bands": [{"percent_of_the_conductivity": 54.8, "part_of_the_mean_Hall_coefficient_1e-10_m3_C": 4.35}, {"percent_of_the_conductivity": 45.2, "part_of_the_mean_Hall_coefficient_1e-10_m3_C": -4.3}]}, "magnetoresistance": {"about": "The rise of the resistivity in a field, in % and to no finer than 0.001, for equal paths. It depends only on the field times the path. A mean is over fields and currents along x, y and z. These values have no lab check.", "transverse_mean": {"r²SCAN": {"100 T nm": 1.4, "1000 T nm": 46.0}, "PBEsol": {"100 T nm": 1.4, "1000 T nm": 45.0}, "LAK": {"100 T nm": 1.4, "1000 T nm": 47.0}, "HSE06": {"100 T nm": 2.0, "1000 T nm": 56.0}, "r²SCAN with spin–orbit coupling": {"100 T nm": 1.6, "1000 T nm": 47.0}}, "longitudinal_mean": {"r²SCAN": {"100 T nm": 0.55, "1000 T nm": 11.0}, "PBEsol": {"100 T nm": 0.52, "1000 T nm": 11.0}, "LAK": {"100 T nm": 0.54, "1000 T nm": 11.0}, "HSE06": {"100 T nm": 0.84, "1000 T nm": 14.0}, "r²SCAN with spin–orbit coupling": {"100 T nm": 0.51, "1000 T nm": 11.0}}, "in_r²SCAN_at_100_T_nm": {"field along x": {"current along x": 0.24, "current along y": 0.77, "current along z": 1.0}, "field along y": {"current along x": 1.8, "current along y": 0.85, "current along z": 3.0}, "field along z": {"current along x": 0.76, "current along y": 1.2, "current along z": 0.57}}}, "Fermi_surface": {"r²SCAN": {"rho_lambda_1e-16_ohm_m2": {"along a": 11.8, "along b": 30.6, "along c": 14.4, "mean": 16.0}, "mean_speed_1e5_m_s": 3.78, "ballistic_conductance_1e15_S_m2": {"(001)": 0.51, "(100)": 0.554, "(010)": 0.291, "(110)": 0.547, "(101)": 0.527, "(011)": 0.5, "(111)": 0.522}}, "PBEsol": {"rho_lambda_1e-16_ohm_m2": {"along a": 11.6, "along b": 28.6, "along c": 14.0, "mean": 15.5}, "mean_speed_1e5_m_s": 3.6, "ballistic_conductance_1e15_S_m2": {"(001)": 0.524, "(100)": 0.567, "(010)": 0.308, "(110)": 0.56, "(101)": 0.541, "(011)": 0.515, "(111)": 0.537}}, "LAK": {"rho_lambda_1e-16_ohm_m2": {"along a": 12.0, "along b": 33.4, "along c": 14.5, "mean": 16.5}, "mean_speed_1e5_m_s": 3.78, "ballistic_conductance_1e15_S_m2": {"(001)": 0.502, "(100)": 0.545, "(010)": 0.274, "(110)": 0.537, "(101)": 0.517, "(011)": 0.492, "(111)": 0.513}}, "HSE06": {"rho_lambda_1e-16_ohm_m2": {"along a": 15.2, "along b": 31.6, "along c": 17.4, "mean": 19.4}, "mean_speed_1e5_m_s": 4.47, "ballistic_conductance_1e15_S_m2": {"(001)": 0.424, "(100)": 0.445, "(010)": 0.268, "(110)": 0.44, "(101)": 0.422, "(011)": 0.417, "(111)": 0.419}}, "r²SCAN with spin–orbit coupling": {"rho_lambda_1e-16_ohm_m2": {"along a": 11.8, "along b": 31.0, "along c": 14.6, "mean": 16.2}, "mean_speed_1e5_m_s": 3.72, "ballistic_conductance_1e15_S_m2": {"(001)": 0.501, "(100)": 0.551, "(010)": 0.287, "(110)": 0.544, "(101)": 0.521, "(011)": 0.492, "(111)": 0.517}}}, "at_0_K": {"Hall_coefficient_1e-10_m3_C": {"r²SCAN": {"equal_mean_free_paths": {"field along a": -1.73, "field along b": 3.08, "field along c": -2.22, "mean": -0.29}, "equal_relaxation_times": {"field along a": -0.529, "field along b": -1.44, "field along c": -1.33, "mean": -1.1}}}, "largest_change_of_a_component_with_finer_meshes_and_sheets_in_r²SCAN": {"equal_mean_free_paths": {"1e-10_m3_C": 0.004, "percent_of_the_largest_component": 0.1}, "equal_relaxation_times": {"1e-10_m3_C": 0.006, "percent_of_the_largest_component": 0.4}}}, "copper_calculated_likewise": {"Hall_coefficient_at_295_K_1e-10_m3_C": {"with_the_phonons'_scattering": {"r²SCAN": -0.399, "PBEsol": -0.389, "RPBE": -0.477}, "equal_mean_free_paths": {"r²SCAN": -0.357, "PBEsol": -0.358, "LAK": -0.35, "HSE06": -0.375}, "equal_relaxation_times": {"r²SCAN": -0.452, "PBEsol": -0.453, "LAK": -0.444, "HSE06": -0.472}}, "transverse_magnetoresistance_at_100_T_nm_percent": {"r²SCAN": 0.027, "PBEsol": 0.027, "LAK": 0.027, "HSE06": 0.028}}, "structure_in_r²SCAN": {"conventional_cell": {"lengths_A": [3.2764, 13.2412, 3.0663], "angles_deg": [90.0, 90.0, 90.0]}, "primitive_vectors_A": [[1.6382, -6.6206, 0.0], [1.6382, 6.6206, 0.0], [0.0, 0.0, 3.0663]], "fractional_sites": [["Nb", 0.9011, 0.0989, 0.25], ["Nb", 0.0989, 0.9011, 0.75], ["Ni", 0.7047, 0.2953, 0.25], ["Ni", 0.2953, 0.7047, 0.75], ["B", 0.5347, 0.4653, 0.25], ["B", 0.4653, 0.5347, 0.75]]}, "notes_on_the_results": {"doubts": ["In HSE06 the program warned of a possible lower state, with a gap or unpaired spins, though true metals can get that warning too. None was searched for.", "The mean Hall coefficient's sign depends on the scattering: r²SCAN's for equal paths is the opposite of that for equal times, and so may be wrong.", "In r²SCAN its bands' parts of the mean Hall coefficient for equal paths nearly cancel, so unequal scattering could change even its sign.", "In r²SCAN its ρλ differs 2.6-fold between directions, so a polycrystal's Hall coefficient can lie far from this mean."]}, "run_times": ["r²SCAN relaxation of the crystal, with a search for lower electronic states, in our DFT code (6 atoms): 213 s on 32 vCPUs (AMD EPYC 9755).", "r²SCAN Fermi sheets at 295 K, with their orbits in a magnetic field, in our DFT code (6 atoms): 202 s on 16 vCPUs (Intel Xeon).", "r²SCAN Fermi sheets at 0 K, with their orbits in a magnetic field, in our DFT code, 2 runs (6 atoms): 18 to 210 s each on 16 vCPUs (AMD EPYC 9R45, Intel Xeon).", "PBEsol Fermi sheets at 295 K, with their orbits in a magnetic field, in our DFT code (6 atoms): 69 s on 16 vCPUs (AMD EPYC).", "LAK Fermi sheets at 295 K, with their orbits in a magnetic field, in our DFT code (6 atoms): 117 s on 16 vCPUs (Intel Xeon).", "HSE06 Fermi sheets at 295 K, with their orbits in a magnetic field, in our DFT code (6 atoms): 101 s on 16 vCPUs (AMD EPYC 9R45).", "r²SCAN with spin–orbit coupling Fermi sheets at 295 K, with their orbits in a magnetic field, in our DFT code (6 atoms): 535 s on 16 vCPUs (Intel Xeon).", "r²SCAN phonons and their Hall coefficient, in our DFT code (6 atoms): 3,747 s on 32 vCPUs (AMD EPYC)."]}